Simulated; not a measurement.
{"formula": "Fr3Rb2(O2)4", "space_group": "C2/m", "property": "Bader charges", "method": {"name": "r²SCAN+rVV10, with Bader's analysis of the density", "program": "our DFT code", "known_error": "In our tests on over 100 crystals, our DFT code's and VASP's mean charges of an element differed by 0.01 e in the median, and by about 0.3 e at most, in perchlorates, where our DFT code's match a calculation with all the electrons."}, "notes": ["Sites are numbered by element in the order of the structure's list, and are given only where an element's atoms differ by 0.05 e or more.", "A Bader charge is not an oxidation state: in a salt it's usually smaller, and in an alloy it also counts how the atoms share the space.", "Our own script averages the atoms' charges, and gives any maximum of the density on a bond between two like atoms of a non-metal or metalloid to those atoms.", "Electrons between the atoms, as in an electride, count as an atom's unless the density has a maximum there.", "The values leave out spin–orbit coupling.", "The remaining notes are on the crystal's structure and ground state.", "Nearly all the compounds of Fr from which the hull is built are copies of like elements' compounds, so a missing competing phase is likelier than usual.", "r²SCAN+rVV10 can give a metal moments that are too large, or that the real one lacks, and can choose the wrong order."], "caution": "The crystal's structure or ground state is in some doubt; see the notes after the results.", "structure": {"cell": {"a": 11.198, "b": 9.498, "c": 8.116, "beta": 132.05}, "sites": [["Fr", "2a", 0, 0, 0], ["Fr", "4h", 0, 0.2684, 0.5], ["Rb", "4i", 0.3363, 0, 0.9605], ["O", "4i", 0.1756, 0, 0.5079], ["O", "4i", 0.3264, 0, 0.5907], ["O", "8j", 0.1947, 0.2151, 0]], "relaxed_in": "r²SCAN+rVV10", "starting_structure": "a guess, made by putting other elements into another crystal's structure, with its cell estimated from like compounds, by learned potentials and a fit to DFT's volumes"}, "values": {"mean_charges_e": {"Fr": 0.89, "Rb": 0.84, "O": -0.54}, "charges_of_unlike_sites_e": {"O1": -0.45, "O2": -0.46, "O3": -0.64}, "mean_basin_volumes_Å3": {"Fr": 41.2, "Rb": 25.6, "O": 16.9}}, "ground_state": {"method": "r²SCAN+rVV10", "program": "our DFT code", "energy_above_hull_meV_per_atom": 44, "magnetic_order": "ferromagnetic", "kind_of_order_is_decided_in_this_method": false}, "notes_on_the_results": {"notes": ["The basins leave out 3% of the cell, where the density is under 0.001 electrons per bohr³.", "The remaining notes are on the crystal's structure and ground state.", "The magnetic order is undecided, since the lowest states are too close to rank with confidence.", "The crystal's O₂ or O₃ groups have unpaired electrons, which r²SCAN+rVV10 spreads into a band. The superoxides of K, Rb and Cs are really insulators (Kováčik et al., 2012, arXiv:1206.1423), and this crystal may well be one too."]}, "run_times": {"this_property": ["Our DFT code, r²SCAN+rVV10 single point with Bader charges (13 atoms, 288 k-points, spin-polarised): 89 s on 16 vCPUs (Intel Xeon)."]}}